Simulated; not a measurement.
{"material": "amorphous SiO₂/largely crystalline HfO₂ with an oxide layer of La", "family": "dipole layers between amorphous silica and largely crystalline hafnia", "design": {"dopant": "La", "codopant": null, "share": 50}, "added_cations_1e14_per_cm2": {"La": 7.26}, "method": "Learned potentials made this structure. NEP89 quenched the two films, and PET-MAD relaxed them, and then, with every mass set to 25 u, melted the middle of the stack at 5000 K, held it at 3200 K for 4.5 ps, cooled it to 1400 K in 9 ps and then to 100 K, and relaxed it. r²SCAN at 500 eV (PAW, Γ point, dipole correction) then relaxed it for up to 12 steps, towards 0.12 eV/Å. Atoms tagged 0 stayed where the potentials put them, and those tagged 2 moved as one body. The undoped stacks' and crystalline oxides' values were calculated beforehand in the DFT code, with the same PAW files. A threshold shift is the vacuum step of a blank, which is the same stack with a layer of HfO₂, less this stack's.", "check_against_measurements": "This method missed its check: for six elements, differences between mean shifts were 0.32 V off, where 0.25 was allowed and predicting no change gives 0.44. That supports a large change's direction, and not its size. The other quantities are unchecked.", "limits": "There is no silicon channel, gate metal or fixed charge, and the layer was put at the interface by hand. The potentials have no explicit long-range electrostatics. PET-MAD's energies favour large dipoles more than r²SCAN's do, so it probably exaggerates differences between layers. The slab's free faces can set its gap. The melt's height is fixed by an assumed volume for each oxide, which the added thickness mostly repeats.", "note": "This is one small glass. Its step scatters from glass to glass by 0.6 to 1.2 V, depending on the layer, so only the mean of many is a prediction. A state's shares are as the DFT code divides it among the atoms, and another division would give other shares.", "zero_of_the_shifts": "The blank only adds HfO₂ to HfO₂, which should shift nothing, yet its vacuum step lies 0.26 ± 0.05 V from that of the stack with no layer, for an unknown cause. So the zero of these shifts is unsure by about that much, and those from the blank were mostly more negative than the measured ones.", "threshold_shift_of_all_cells_V": {"mean": -0.573, "standard_error": 0.06, "cells": 127, "mean_from_the_stack_with_no_layer": -0.309}, "r2SCAN": {"vacuum_step_hafnia_less_silica_eV": -0.62, "slab_gap_eV": 4.368, "highest_filled_state_shares": {"O": 0.95, "Si": 0.01, "Hf": 0.01, "La": 0.03}, "lowest_empty_state_shares": {"O": 0.42, "Si": 0.04, "Hf": 0.03, "La": 0.52}, "threshold_shift_V": -0.387, "largest_force_left_eV_per_angstrom": 0.932, "dopants": {"La": {"effective_coordination_number": 4.89, "oxygen_bond_angstrom": 2.402, "share_of_its_oxygens_on_Si": 0.53, "share_of_its_oxygens_on_Hf": 0.53}}, "Si_O_Si_bridges": 39, "oxygens_on_one_Si": 18, "O_O_bonds": 0}, "structure_from_the_learned_potentials": {"cell_angstrom": [10.5, 10.5, 30.0], "elements": "O Si O Si O O O O O O Si O Si O O O O Si O Si O O O Si O O Si O O O O Si Si Si O O Si O Si O O O O O O O Si Si Si O Si O Si Si O Si O O O O Si O Si Si O O O O O O Si O O Hf O O Hf Hf Hf Hf O Hf O O Hf O Hf Hf Hf Hf O Hf O O O Hf O O Hf Hf O O O O O O O O O O O Hf Hf O O O O O Hf O Hf Hf O Hf Hf O O O Hf O O O O O O O Hf O O O O O O O La O La La O O La La O O O O O O La O La La O O", "tags": "01110011101001001010010001100110000011100011000111010000011110111111101121121222211212222111122112211222212212121121222121121112222112111112121111111111111111111111", "positions_angstrom": [[3.092, 1.121, 7.817], [1.337, 9.817, 11.296], [5.12, 5.868, 10.293], [6.192, 9.501, 11.129], [2.183, 6.984, 6.026], [3.866, 6.94, 8.066], [2.683, 5.997, 10.229], [0.165, 6.557, 10.786], [4.551, 6.386, 16.444], [9.058, 6.115, 8.735], [5.366, 6.571, 11.795], [5.565, 9.463, 7.658], [1.804, 0.98, 8.782], [0.64, 4.481, 9.314], [3.583, 2.873, 6.003], [0.832, 9.074, 6.664], [8.095, 1.058, 10.353], [8.568, 6.41, 7.224], [1.879, 10.235, 9.805], [7.041, 9.083, 8.22], [3.903, 4.361, 8.3], [1.917, 8.304, 11.536], [1.005, 6.893, 8.337], [4.42, 4.039, 6.786], [9.868, 6.897, 6.335], [5.651, 3.655, 12.515], [8.773, 0.258, 11.637], [9.535, 0.22, 5.656], [8.294, 2.97, 8.285], [1.883, 2.284, 9.73], [6.846, 5.951, 12.107], [8.001, 0.454, 6.189], [0.483, 0.132, 6.391], [3.167, 1.306, 6.212], [6.786, 10.088, 5.451], [8.024, 4.979, 6.602], [3.958, 5.183, 17.349], [2.239, 7.321, 15.208], [9.353, 9.289, 16.947], [7.524, 7.674, 7.466], [7.779, 2.079, 6.01], [0.487, 0.898, 7.837], [6.956, 8.984, 9.787], [2.136, 0.16, 12.433], [7.997, 10.326, 7.718], [5.934, 3.531, 6.992], [3.774, 6.914, 6.422], [8.342, 2.609, 9.879], [0.815, 3.318, 10.437], [1.798, 6.043, 12.777], [7.532, 3.424, 6.934], [8.748, 10.317, 15.877], [3.947, 5.738, 9.173], [5.308, 9.598, 6.061], [4.627, 8.132, 5.71], [0.841, 7.464, 6.813], [4.285, 0.281, 5.644], [5.189, 0.242, 11.204], [7.543, 9.73, 12.081], [10.208, 10.018, 11.303], [4.982, 3.275, 14.011], [4.343, 5.45, 5.958], [0.065, 5.989, 9.287], [7.094, 4.326, 12.076], [7.35, 3.661, 10.602], [3.163, 5.989, 18.629], [1.374, 3.37, 11.924], [5.341, 8.191, 11.582], [3.668, 9.559, 16.072], [1.712, 0.873, 5.579], [1.695, 6.681, 11.349], [8.912, 1.121, 12.981], [3.815, 3.129, 22.543], [6.72, 5.061, 19.236], [2.678, 4.604, 16.554], [9.016, 8.375, 24.497], [2.32, 5.387, 14.592], [10.312, 3.124, 24.125], [2.401, 8.376, 23.024], [5.064, 3.124, 24.127], [6.536, 10.124, 22.735], [6.912, 3.193, 16.776], [4.939, 1.646, 13.865], [9.065, 6.624, 22.539], [9.26, 10.117, 20.459], [9.015, 1.377, 24.497], [10.312, 6.624, 24.125], [10.314, 10.123, 24.126], [7.649, 1.374, 23.022], [1.382, 4.742, 19.282], [8.637, 9.572, 18.487], [3.976, 3.023, 20.44], [5.081, 1.501, 20.135], [9.064, 10.123, 22.54], [3.766, 8.377, 24.5], [4.99, 10.244, 17.375], [0.486, 4.793, 14.984], [3.766, 4.881, 24.501], [2.4, 4.878, 23.026], [4.012, 6.484, 20.476], [5.176, 4.699, 20.569], [0.957, 4.875, 24.547], [3.766, 1.378, 24.5], [9.016, 4.876, 24.498], [1.287, 6.626, 22.736], [10.347, 1.253, 19.914], [9.066, 3.125, 22.539], [6.209, 8.374, 24.545], [7.809, 8.527, 20.856], [6.538, 3.124, 22.736], [5.522, 9.62, 19.322], [5.064, 10.124, 24.126], [3.924, 10.338, 20.415], [5.638, 6.866, 19.346], [6.208, 1.374, 24.548], [3.146, 10.372, 18.51], [1.287, 3.125, 22.738], [1.287, 10.126, 22.737], [7.65, 4.874, 23.022], [7.674, 3.256, 18.768], [2.399, 1.376, 23.026], [9.633, 6.707, 20.459], [0.463, 6.43, 18.644], [7.649, 8.375, 23.022], [6.997, 8.318, 18.941], [10.462, 8.501, 20.547], [0.429, 9.655, 17.271], [3.815, 10.126, 22.542], [5.063, 6.624, 24.125], [6.536, 6.624, 22.735], [3.816, 6.627, 22.541], [2.629, 3.137, 18.953], [5.863, 3.928, 15.163], [0.958, 8.375, 24.549], [6.29, 8.723, 17.057], [10.453, 3.524, 18.474], [9.082, 3.035, 20.281], [2.621, 1.348, 20.935], [7.891, 4.755, 20.885], [0.958, 1.374, 24.549], [2.62, 4.967, 20.935], [6.208, 4.873, 24.547], [6.024, 1.298, 16.66], [5.099, 4.173, 17.962], [2.185, 8.131, 17.356], [3.174, 8.333, 20.712], [3.603, 8.734, 13.83], [9.603, 5.386, 16.855], [8.05, 1.356, 20.929], [9.818, 2.737, 10.531], [3.615, 1.87, 11.838], [7.053, 0.294, 14.482], [8.309, 4.088, 13.059], [4.491, 6.468, 13.158], [9.078, 7.735, 16.509], [7.272, 5.272, 17.068], [10.448, 4.814, 20.7], [8.228, 6.581, 19.043], [10.051, 3.028, 13.788], [3.438, 3.748, 13.885], [6.425, 6.912, 15.378], [1.246, 1.424, 18.209], [8.628, 3.112, 15.866], [5.834, 8.882, 14.313]]}, "structure_after_r2SCAN": {"cell_angstrom": [10.5, 10.5, 30.0], "elements": "O Si O Si O O O O O O Si O Si O O O O Si O Si O O O Si O O Si O O O O Si Si Si O O Si O Si O O O O O O O Si Si Si O Si O Si Si O Si O O O O Si O Si Si O O O O O O Si O O Hf O O Hf Hf Hf Hf O Hf O O Hf O Hf Hf Hf Hf O Hf O O O Hf O O Hf Hf O O O O O O O O O O O Hf Hf O O O O O Hf O Hf Hf O Hf Hf O O O Hf O O O O O O O Hf O O O O O O O La O La La O O La La O O O O O O La O La La O O", "tags": "01110011101001001010010001100110000011100011000111010000011110111111101121121222211212222111122112211222212212121121222121121112222112111112121111111111111111111111", "positions_angstrom": [[3.092, 1.121, 7.817], [1.228, 9.839, 11.272], [5.193, 5.752, 10.232], [6.144, 9.358, 11.087], [2.183, 6.984, 6.026], [3.866, 6.94, 8.066], [2.728, 6.051, 10.246], [0.2, 6.512, 10.812], [5.4, 6.123, 16.316], [9.058, 6.115, 8.735], [5.455, 6.387, 11.745], [5.565, 9.463, 7.658], [1.804, 0.98, 8.782], [0.618, 4.475, 9.274], [3.583, 2.873, 6.003], [0.832, 9.074, 6.664], [7.955, 1.146, 10.343], [8.568, 6.41, 7.224], [1.844, 10.243, 9.797], [7.041, 9.083, 8.22], [3.903, 4.361, 8.3], [1.85, 8.355, 11.545], [1.005, 6.893, 8.337], [4.42, 4.039, 6.786], [9.868, 6.897, 6.335], [6.227, 3.407, 12.424], [8.702, 0.259, 11.531], [9.535, 0.22, 5.656], [8.294, 2.97, 8.285], [2.08, 2.321, 9.661], [6.976, 5.935, 12.11], [8.001, 0.454, 6.189], [0.483, 0.132, 6.391], [3.167, 1.306, 6.212], [6.786, 10.088, 5.451], [8.024, 4.979, 6.602], [4.767, 4.865, 17.079], [2.883, 6.941, 15.244], [10.076, 8.934, 16.696], [7.524, 7.674, 7.466], [7.779, 2.079, 6.01], [0.487, 0.898, 7.837], [6.946, 8.86, 9.768], [1.891, 0.334, 12.363], [7.997, 10.326, 7.718], [5.934, 3.531, 6.992], [3.774, 6.914, 6.422], [8.536, 2.608, 9.841], [0.95, 3.296, 10.329], [1.919, 6.09, 12.813], [7.532, 3.424, 6.934], [9.485, 9.934, 15.605], [3.947, 5.738, 9.173], [5.308, 9.598, 6.061], [4.627, 8.132, 5.71], [0.841, 7.464, 6.813], [4.285, 0.281, 5.644], [5.041, 0.006, 11.012], [7.486, 9.729, 11.988], [10.089, 9.958, 11.149], [5.487, 2.868, 13.814], [4.343, 5.45, 5.958], [0.066, 5.995, 9.299], [7.521, 4.38, 12.144], [8.016, 3.933, 10.649], [3.951, 5.561, 18.412], [1.454, 3.467, 11.818], [5.372, 8.021, 11.625], [4.371, 9.422, 16.042], [1.712, 0.873, 5.579], [1.725, 6.716, 11.389], [8.925, 1.094, 12.88], [4.764, 2.657, 22.305], [7.553, 4.655, 19.047], [3.543, 4.291, 16.21], [9.965, 7.904, 24.259], [2.922, 5.12, 14.314], [11.262, 2.653, 23.888], [3.35, 7.905, 22.787], [6.014, 2.653, 23.889], [7.485, 9.653, 22.497], [7.52, 2.865, 16.575], [5.41, 1.26, 13.645], [10.014, 6.152, 22.302], [10.14, 9.681, 20.203], [9.964, 0.906, 24.259], [11.261, 6.152, 23.887], [11.263, 9.652, 23.888], [8.598, 0.903, 22.784], [2.2, 4.29, 19.032], [9.427, 9.21, 18.258], [4.808, 2.546, 20.071], [5.68, 1.012, 19.137], [10.014, 9.652, 22.302], [4.716, 7.906, 24.263], [5.71, 10.006, 17.41], [1.16, 4.355, 14.863], [4.715, 4.41, 24.264], [3.349, 4.406, 22.788], [4.867, 5.977, 20.248], [6.033, 4.219, 20.357], [1.906, 4.403, 24.31], [4.715, 0.906, 24.262], [9.965, 4.405, 24.26], [2.236, 6.155, 22.499], [11.222, 0.818, 19.664], [10.015, 2.653, 22.301], [7.158, 7.902, 24.308], [8.746, 8.044, 20.598], [7.487, 2.653, 22.499], [6.323, 9.099, 19.289], [6.013, 9.652, 23.889], [4.68, 9.79, 20.214], [6.478, 6.444, 19.164], [7.157, 0.903, 24.31], [3.71, 9.756, 18.456], [2.236, 2.653, 22.5], [2.236, 9.655, 22.499], [8.6, 4.403, 22.784], [8.463, 2.86, 18.522], [3.348, 0.904, 22.788], [10.469, 6.306, 20.206], [1.265, 5.982, 18.398], [8.598, 7.904, 22.784], [7.805, 7.913, 18.682], [11.371, 8.079, 20.216], [1.162, 9.268, 16.987], [4.764, 9.654, 22.304], [6.012, 6.152, 23.888], [7.485, 6.153, 22.497], [4.765, 6.156, 22.304], [3.395, 2.668, 18.659], [6.29, 3.496, 15.05], [1.907, 7.904, 24.312], [7.056, 8.566, 16.908], [11.236, 3.09, 18.228], [9.92, 2.604, 20.004], [3.625, 0.943, 20.751], [8.771, 4.314, 20.651], [1.907, 0.902, 24.312], [3.493, 4.444, 20.669], [7.157, 4.402, 24.31], [6.69, 0.977, 16.514], [5.846, 3.824, 17.776], [2.854, 7.716, 17.413], [3.977, 7.831, 20.528], [4.067, 8.475, 13.955], [10.304, 4.993, 16.67], [8.919, 0.907, 20.67], [10.117, 2.337, 10.26], [3.665, 1.694, 11.79], [7.523, -0.149, 14.535], [8.694, 4.401, 13.214], [4.55, 6.098, 13.052], [9.741, 7.38, 16.319], [7.98, 4.91, 16.855], [11.3, 4.388, 20.466], [9.054, 6.155, 18.804], [10.373, 2.864, 13.575], [3.928, 3.364, 13.587], [7.222, 6.502, 15.108], [2.004, 0.967, 17.86], [9.198, 2.75, 15.609], [6.332, 8.379, 14.207]]}, "run_times": ["melt and quench of 2 cells with the learned potential PET-MAD, 64 runs (164 atoms): 2,375 to 5,383 s each on 4 vCPUs (AMD EPYC, Intel Xeon).", "r²SCAN relaxation, 128 runs (164 atoms): 133 to 978 s each on 16 vCPUs (AMD EPYC, Intel Xeon).", "HSE06 single point, 4 runs (164 atoms): 462 to 799 s each on 16 vCPUs (AMD EPYC, Intel Xeon)."]}